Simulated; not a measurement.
{"formula": "CeCrB4", "space_group": "Pbam", "property": "relaxed structure and formation energy", "method": {"name": "r²SCAN", "program": "dft", "known_error": "On magnetic metals in our tests, it missed measured formation enthalpies by 0.08 eV per atom and volumes by 2% on average."}, "notes": ["A learned potential took the relaxation's first steps, and DFT finished it. No distortion of lower symmetry was looked for, except any that an order of spins or orbitals brings, so the crystal may be unstable against one.", "The hull is built from a list of measured and predicted phases of these elements, in the same method. Most of those were relaxed by a learned potential and then loosely by DFT, which in a few left the potential's cell as it was.", "In our tests the cohesive energies of 22 transition metals missed by 0.4 eV per atom on average, and a compound carries its elements' errors in proportion.", "The states at the Fermi level are averaged over about 0.1 eV.", "A label such as B1 counts that element's sites, in the structure's order.", "Our list of phases has no other structure of this formula, so none was compared.", "r²SCAN leaves the 4f electron of trivalent Ce at the Fermi level, which can make an insulator a metal. A partly filled 4f shell has several states in r²SCAN, and a calculation can end in one that is up to 0.1 eV per atom above the lowest. r²SCAN puts the magnetic metals Cr, Fe and Co too low in energy beside many of their compounds, so one that has been made can seem unstable, most of all where that element is among its competing phases. In our tests, the formation energies of CoSb, Co₂P, Zr₂Co, HfCo₂, FeGe, FeSi and Cr₃Si lay about 0.1 to 0.2 eV per atom above measured ones, but those of Pt's alloys with Cr or Fe (CrPt₃, FePt, FePt₃ and Fe₃Pt) lay about as far below.", "r²SCAN can give a metal moments that are too large, or that the real one lacks, and can choose the wrong order."], "structure": {"cell": {"a": 5.99, "b": 11.583, "c": 3.55}, "sites": [["Ce", "4g", 0.1227, 0.1514, 0], ["Cr", "4g", 0.1265, 0.4157, 0], ["B", "4h", 0.0272, 0.6896, 0.5], ["B", "4h", 0.1124, 0.5457, 0.5], ["B", "4h", 0.1395, 0.9675, 0.5], ["B", "4h", 0.2199, 0.816, 0.5]], "relaxed_in": "r²SCAN", "before_relaxation": {"source": "a calculated one from the Materials Project", "space_group": "Pbam", "cell": {"a": 5.961, "b": 11.524, "c": 3.549}, "sites": [["Ce", "4g", 0.124, 0.1511, 0], ["Cr", "4g", 0.1236, 0.4186, 0], ["B", "4h", 0.0245, 0.6899, 0.5], ["B", "4h", 0.112, 0.5459, 0.5], ["B", "4h", 0.1399, 0.967, 0.5], ["B", "4h", 0.2209, 0.8171, 0.5]]}}, "values": {"formation_energy_eV_per_atom": -0.592, "energy_above_hull_meV_per_atom": 0, "cohesive_energy_eV_per_atom": 5.96, "band_gap_eV": 0.0, "states_at_fermi_level_per_eV_per_atom": 0.62, "unenhanced_sommerfeld_coefficient_mJ_per_K2_per_mol_of_atoms": 1.47, "density_g_per_cm3": 6.35, "volume_Å3_per_atom": 10.26, "magnetic_order": "antiferromagnetic", "kind_of_order_is_decided_in_this_method": true, "net_moment_μB_per_formula_unit": 0.0, "dimensions_of_bonding": 3, "is_polar": false, "nearest_neighbours_Å": {"B–B": 1.71, "Cr–B": 2.31, "Ce–B": 2.68}, "neighbours": {"Ce": "14 B at 2.68 to 2.78 Å, 4 Cr (1 at 3.06, 1 at 3.07 and 2 at 3.12 Å) and 5 Ce (2 at 3.55, 2 at 3.77 and 1 at 3.80 Å)", "Cr": "10 B at 2.31 to 2.34 Å, 1 Cr at 2.47 Å and 4 Ce (1 at 3.06, 1 at 3.07 and 2 at 3.12 Å)", "B1": "3 B (1 at 1.74, 1 at 1.84 and 1 at 1.86 Å), 2 Cr at 2.34 Å and 4 Ce (2 at 2.71 and 2 at 2.78 Å)", "B2": "3 B (1 at 1.71 and 2 at 1.74 Å), 4 Cr (2 at 2.32 and 2 at 2.33 Å) and 2 Ce at 2.68 Å", "B3": "3 B (1 at 1.74, 1 at 1.82 and 1 at 1.83 Å), 2 Cr at 2.34 Å and 4 Ce (2 at 2.74 and 2 at 2.78 Å)", "B4": "3 B (1 at 1.82, 1 at 1.84 and 1 at 1.86 Å), 2 Cr at 2.31 Å and 4 Ce (2 at 2.74 and 2 at 2.77 Å)"}, "lowest_mixture_of_other_formulas": [{"formula": "CeCr2B6", "space_group": "Immm", "share_of_atoms": 0.75, "formation_energy_eV_per_atom": -0.584, "structure_is_from": "the Materials Project"}, {"formula": "CeB4", "space_group": "P4/mbm", "share_of_atoms": 0.208, "formation_energy_eV_per_atom": -0.666, "structure_is_from": "the Materials Project"}, {"formula": "Ce", "share_of_atoms": 0.042}], "energy_above_that_mixture_meV_per_atom": -15}, "measured": ["Measured: band gap 0 eV (metallic, no gap)."], "notes_on_the_results": {"notes": ["The formation energy is relative to fcc Ce, antiferromagnetic bcc Cr and α-rhombohedral B.", "The relaxed crystal is itself among the listed phases, one from the Materials Project, and the Materials Project or the COD lists a sample in its space group."]}, "run_times": {"relaxation_and_ground_state": ["r²SCAN single point, 26 runs: from 60 s (24 atoms, 210 k-points, light settings) to 50 min (48 atoms, 96 k-points, spin-polarised, light settings) on 4 vCPUs, summing to 3.6 h.", "r²SCAN single point, 2 runs (spin-polarised): 56 s (24 atoms, 160 k-points, light settings) and 2.4 min (48 atoms, 210 k-points) on 16 vCPUs (AMD EPYC).", "r²SCAN relaxation, 2 runs (24 atoms, 160 k-points, spin-polarised): 8.8 min (8 steps) and 12 min (7 steps) on 4 vCPUs (AMD EPYC).", "r²SCAN relaxation, 5 runs: from 65 s (24 atoms, 160 k-points, 7 steps) to 6.3 min (24 atoms, 150 k-points, spin-polarised, 7 steps) on 16 vCPUs, summing to 19 min.", "r²SCAN single point with band energies (24 atoms, 360 k-points, bands at 179 k-points, spin-polarised): 24 s on one H100 GPU.", "Together these used 22 vCPU-hours and 24 s of an H100."]}}